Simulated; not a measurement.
{"formula": "GaSi2HS", "space_group": "R3m", "property": "refractive index and optical absorption", "method": {"name": "r²SCAN+rVV10 by independent particles, moved to HSE06's gap, without excitons, local fields, phonons or spin–orbit coupling", "program": "dft", "known_error": "In our tests on 54 crystals with direct gaps over 1.2 eV, it missed the refractive index measured below the gap by 3% on average, while Abbe numbers were about a quarter too high, and absorption near the edge was often only half the measured."}, "notes": ["Local fields would lower the index and the absorption most for light polarised perpendicular to its layers. In our tests on four layered semiconductors, that index less the one within the layers was 0.2 to 0.6 too high, so a large birefringence may be half the real one, and a small one many times too small or of the wrong sign.", "The onsets share the error of HSE06's gap. In our tests on 150 semiconductors to which it gave 1 to 4 eV, HSE06 missed the measured gap by 0.3 eV on average, and was up to about 1 eV too narrow in ionic ones.", "Coordinates of k are in the reciprocal axes of the conventional cell.", "The remaining notes are on the crystal's structure and ground state.", "The gap in r²SCAN+rVV10 is typically 20 to 30% too narrow, by our tests."], "caution": "Some of these results are doubtful; see the notes after them.", "values": {"refractive_index_at_long_wavelengths": 2.59, "electronic_permittivity": 6.7, "refractive_index_at_589_nm": 2.78, "refractive_index_at_589_nm_by_polarisation": {"across c": 2.88, "along c": 2.58}, "birefringence_at_long_wavelengths": 0.251, "birefringence_at_589_nm": 0.296, "abbe_number": null, "onset_of_direct_absorption_at_1_per_μm_eV": 2.6, "onset_above_band_gap_eV": 0.75, "onset_of_direct_absorption_at_10_per_μm_eV": 3.82, "direct_absorption_at_589_nm_per_μm": 0.084, "efficiency_of_an_ideal_solar_cell_0.5_μm_thick_by_direct_absorption_percent": 8.5}, "structure": {"cell": {"a": 3.746, "c": 23.889}, "sites": [["Ga", "3a", 0, 0, 0], ["Si", "3a", 0, 0, 0.0998], ["Si", "3a", 0, 0, 0.7998], ["H", "3a", 0, 0, 0.8623], ["S", "3a", 0, 0, 0.2916]], "relaxed_in": "r²SCAN+rVV10", "starting_structure": "a calculated one from the Alexandria database"}, "ground_state": {"method": "r²SCAN+rVV10", "program": "dft", "energy_above_hull_meV_per_atom": 49, "magnetic_order": "none"}, "notes_on_the_results": {"notes": ["Every transition is moved up by 0.48 eV, which makes the least direct gap 1.85 eV, as in HSE06. That is also its band gap.", "The transition across r²SCAN+rVV10's least direct gap, at the zone-boundary point k = (0, 0, 1.5), is weak: its Kane energy 2|p|²/m is 0.04 eV, as a mean over polarisations (0.06 across c and 0.00 along c). That is summed over the 2 transitions within about 0.03 eV of the lowest. The first transition at that point whose mean Kane energy is 1 eV or more lies 0.56 eV higher.", "Direct absorption that is under 1 per μm, but can still matter in a thick piece, begins at the least direct gap of 1.85 eV.", "Some polarisation reaches 1 per μm at 2.44 eV, and at 3.65 eV all of them do, a spread of 1.20 eV. By axis, it is first reached at 3.65 eV across c and 2.44 eV along c.", "Up to 9 eV, the mean ε₂, smoothed by 0.1 eV, has peaks of 17 at 4.5 eV and 14 at 5.9 eV.", "Light of 589 nm lies above the direct gap, so the index there is the real part of a complex one, which we haven't tested and which can change fast with the wavelength. The mean index rises by 0.1637 from 656 to 486 nm, for an Abbe number of 10.9, which doesn't count, since the crystal absorbs at or near those wavelengths.", "Sunlight (AM1.5G) offers 18.3 mA/cm² above the band gap of 1.85 eV, of which a film 500 nm thick on a mirror, with no reflection at its front, absorbs 6.0. With only the radiative loss of a perfect absorber with that gap, a film's efficiency would be 8.5%."]}, "run_times": {"this_property": ["HSE06 single point with band energies (5 atoms, 196 k-points, bands at 2 k-points): 15 s on 16 vCPUs (Intel Xeon).", "r²SCAN+rVV10 single point with independent-particle optics (5 atoms, 242 k-points, 121-point k-mesh for the optics, 34 bands, k·p interpolation between the k-points): 23 s on 4 vCPUs (Intel Xeon).", "r²SCAN+rVV10 single point with independent-particle optics (5 atoms, 242 k-points, 1 k-point for the optics, 8 empty bands): 18 s on 4 vCPUs (Intel Xeon).", "Together these used 6.7 vCPU-minutes."]}}